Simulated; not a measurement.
{"title": "N in place of Si, by its depth in H-covered Si(001)-2×1, strained by −3.0% in its plane", "sort": "surface segregation", "process": "epitaxy on Si from the vapour, or its doping, pretreatment or contamination", "equation": "N (deep) + Si (shallow) → N (shallow) + Si (deep)", "surface": "H-covered Si(001)-2×1, strained by −3.0% in its plane: rows of dimers, eight to a cell. Each dangling bond bears H.", "series": [{"series": "surface segregation, as the dopant changes (crystal: Si; face: (001)-2×1; cover: H; strain: strained by −3.0% in its plane)", "what_changes": "the dopant", "here": "N"}, {"series": "surface segregation, as the strain changes (dopant: N; crystal: Si; face: (001)-2×1; cover: H)", "what_changes": "the strain", "here": "strained by −3.0% in its plane"}, {"series": "surface segregation, as the cover changes (dopant: N; crystal: Si; face: (001)-2×1; strain: strained by −3.0% in its plane)", "what_changes": "the cover", "here": "H"}], "method": {"slab": "The slab has 14 atomic layers, and was built, before its strain, at the bulk's r²SCAN+rVV10 lattice constants. Its lowest two layers are held, as is the underside's ending of H. The top's reconstruction and cover were chosen, and weren't tested against others. The dopant was relaxed from the lattice's sites, and from those with four neighbours in the lattice also with one bond stretched. No other form, such as an interstitial, was searched for. For this record DFT relaxed all but the 64 held atoms of the slab's 272 (Si₂₂₃NH₄₈), in a periodic cell of 14.91 by 14.91 Å at 90° (2.22 nm²) that is 32.5 Å high. Any DFT that went into making the slab beforehand, as for its lattice constants, was done in our DFT code, another plane-wave PAW code.", "dft": "Plane-wave PAW DFT in VASP 6.6.1, with a cutoff of 500 eV, the single k-point (0.25, 0.25), Gaussian smearing of 0.02 eV and a dipole correction. Each gas is one molecule in a box, at the same cutoff. The PAW datasets are VASP's H_GW, N_GW_new and Si, whose projectors are applied in real space on slabs. Structures were converged on r²SCAN+rVV10's own forces, to 0.03 eV/Å unless a doubt says otherwise, by our optimiser, in which a learned potential only chooses the next point, or for some of this step's minima by a preconditioned L-BFGS on DFT's forces alone. Each energy is then a single point from a fresh start, with its total moment held at a whole number. Where a closed shell on a slab had orbitals that polarise easily, or a narrow gap, a start with opposed moments was tried too, and a triplet if that won, if the gap was narrow or, in r²SCAN+rVV10, if one atom had filled and empty levels close together. A molecule with a small gap was tried at other total moments. Other methods began from r²SCAN+rVV10's moments, and on a slab kept an open shell's total. The lowest state is given, and that search can miss a lower one. The values in HSE06-D3(BJ), rev-vdW-DF2 and RPBE are such single points on r²SCAN+rVV10's structures, and not those methods' own minima or saddles. RPBE has no dispersion term, so can put a state that dispersion binds, as it does a large adsorbed molecule, far too high. Short launches in RPBE start each run, seed its spins, and print the charges of r²SCAN+rVV10's orbitals, which they then hold still. Their energies and forces, of which VASP can warn, aren't used.", "search": "Each slab was relaxed by DFT from the built lattice, with no search for rebuilt forms, so a lower form may exist. DFT also began from forms that like cases had found."}, "known_errors": ["This sort of step missed our check against measurements. Against 6 measured segregation enthalpies on Si(001) and Ge(001), r²SCAN+rVV10 was off by 0.29 eV on average (53% of their mean size), and too low in 4. On the same structures the error was 0.30 eV (53%) in HSE06-D3(BJ), 0.26 eV (47%) in rev-vdW-DF2, 0.28 eV (51%) in RPBE. Of 9 differences over 0.3 eV between those cases, r²SCAN+rVV10 had the right sign in 8, and was off by 0.39 eV (72%) on average. The references are all one laboratory's, from growth that may not have reached equilibrium, and no compound was checked. These checks, and any counts of repeated searches, are from calculations in our DFT code, another code. On our DFT code's structures for 81 cases, VASP's barriers and energies differed from that code's by a mean 0.016 eV in r²SCAN+rVV10 (1.4% of their mean size), by 0.009 eV or less in HSE06-D3(BJ) and RPBE (under 1%), and by 0.031 eV in rev-vdW-DF2 (3%). In the 38 quickest of 64 cases that were repeated whole, r²SCAN+rVV10's values differed by a median 0.013 eV (1%). But three of those searches ended with another path or site, and had values up to fourfold, or 1.5 eV, apart.", "In our DFT code, a finer k-mesh moved barriers and reaction energies by under 0.01 eV on average (under 1%), and by 0.17 eV at most.", "Segregation energies can depend more on the k-mesh than that average, where the dopant gives a carrier. A dopant can also give its carrier to the surface's own states, and its energy then needn't have levelled off by the deep reference's layer. Those tests were in our DFT code.", "Energies are electronic ones, extrapolated to no smearing, with no zero-point, thermal or entropy terms and no spin–orbit coupling. They hold for this slab and coverage, and the slab's size wasn't varied for this case."], "doubts": ["Some of these results are doubtful; see the notes after them."], "values": [{"quantity": "segregation energy to the top atomic layer", "definition": "The neutral slab's energy with the N atom there, less that with it in the ninth atomic layer, so it's negative where the shallower site is favoured. There is one N atom to 222 Å² of the face, so neither state is the dilute bulk's. In a covered site the N atom starts bonded to that site's H. A state whose carrier was spread out was also relaxed from the structure and moments of one in which it's trapped.", "eV": {"r²SCAN+rVV10": -0.9, "HSE06-D3(BJ)": -1.01, "rev-vdW-DF2": -0.73, "RPBE": -0.82}, "agreement": "The slab's 3 methods with dispersion agree on the sign, and span 0.28 eV, or 31% of r²SCAN+rVV10's value. RPBE, without dispersion, has the same sign as r²SCAN+rVV10."}, {"quantity": "segregation energy to the second atomic layer", "definition": "As for the value before, at this site.", "eV": {"r²SCAN+rVV10": -0.68, "HSE06-D3(BJ)": -0.75, "rev-vdW-DF2": -0.59, "RPBE": -0.58}, "agreement": "The slab's 3 methods with dispersion agree on the sign, and span 0.16 eV, or 24% of r²SCAN+rVV10's value. RPBE, without dispersion, has the same sign as r²SCAN+rVV10."}, {"quantity": "segregation energy to the third atomic layer (between the dimer rows)", "definition": "As for the value before, at this site.", "eV": {"r²SCAN+rVV10": 0.26, "HSE06-D3(BJ)": 0.26, "rev-vdW-DF2": 0.27, "RPBE": 0.26}, "agreement": "The slab's 3 methods with dispersion agree on the sign, and span 0.01 eV, or 4% of r²SCAN+rVV10's value. RPBE, without dispersion, has the same sign as r²SCAN+rVV10."}, {"quantity": "segregation energy to the third atomic layer (under a dimer row)", "definition": "As for the value before, at this site.", "eV": {"r²SCAN+rVV10": -0.58, "HSE06-D3(BJ)": -0.56, "rev-vdW-DF2": -0.42, "RPBE": -0.48}, "agreement": "The slab's 3 methods with dispersion agree on the sign, and span 0.16 eV, or 28% of r²SCAN+rVV10's value. RPBE, without dispersion, has the same sign as r²SCAN+rVV10."}, {"quantity": "segregation energy to the fourth atomic layer (between the dimer rows)", "definition": "As for the value before, at this site.", "eV": {"r²SCAN+rVV10": 0.14, "HSE06-D3(BJ)": 0.16, "rev-vdW-DF2": 0.16, "RPBE": 0.13}, "agreement": "The slab's 3 methods with dispersion agree on the sign, and span 0.02 eV, or 14% of r²SCAN+rVV10's value. RPBE, without dispersion, has the same sign as r²SCAN+rVV10."}, {"quantity": "segregation energy to the fourth atomic layer (under a dimer row)", "definition": "As for the value before, at this site.", "eV": {"r²SCAN+rVV10": -0.29, "HSE06-D3(BJ)": -0.25, "rev-vdW-DF2": -0.39, "RPBE": -0.32}, "agreement": "The slab's 3 methods with dispersion agree on the sign, and span 0.14 eV, or 48% of r²SCAN+rVV10's value. RPBE, without dispersion, has the same sign as r²SCAN+rVV10."}, {"quantity": "segregation energy to the sixth atomic layer", "definition": "As for the value before, at this site.", "eV": {"r²SCAN+rVV10": 0.02, "HSE06-D3(BJ)": 0.01, "rev-vdW-DF2": 0.02, "RPBE": 0.03}, "agreement": "The slab's 3 methods with dispersion agree on the sign, and span 0.01 eV."}, {"quantity": "segregation energy to the top atomic layer, with that site's H gone to the gas as ½ H₂", "definition": "The energy of the slab with a bare N atom in its top layer and of half a H₂ molecule, less that of the wholly covered slab with the N atom in the ninth atomic layer.", "eV": {"r²SCAN+rVV10": -1.39, "HSE06-D3(BJ)": -1.44, "rev-vdW-DF2": -1.34, "RPBE": -1.46}, "agreement": "The slab's 3 methods with dispersion agree on the sign, and span 0.10 eV, or 7% of r²SCAN+rVV10's value. RPBE, without dispersion, has the same sign as r²SCAN+rVV10."}], "notes": ["HSE06-D3(BJ)'s values, and any that build on them, are less sure for the state “N in the fourth atomic layer (under a dimer row)”, where r²SCAN+rVV10's gap is under 0.3 eV, since exact exchange on so few k-points can open a false gap.", "HSE06-D3(BJ)'s exact exchange is on VASP's coarser grid (PRECFOCK = Fast). "], "states": {"about": "All of these are r²SCAN+rVV10's, unless a key names another method. An atom's number is its place in the cell, and a bonded neighbour is any atom within about 1.3 times the sum of the covalent radii, which at a saddle can be a mere contact. An atom's moment is that within its Voronoi cell. A slab's gap and edges are those of the whole thin slab at its k-points, surface states and underside included, so they aren't the material's own. Those points omit Γ, so they can overstate even the slab's gap, and serve only to compare states. Where a molecule has no bound empty level, its LUMO is a state of its box. The dipole is the whole cell's, and is positive where its positive end is on top. Bader's charges are left out where their basins were doubtful, and on a slab with covalent bonds between like atoms, where their signs can mislead. Hirshfeld's are on another scale, and are usually several times smaller. ", "each": [{"state": "N in the top atomic layer", "formula": "Si₂₂₃NH₄₈", "forms_relaxed_by_dft": 3, "bonded_neighbours_Å": {"N11": "H271 1.01, Si27 1.77, Si23 1.77"}, "hirshfeld_charges_e": {"N11": -0.31}, "moments_muB": {"cell": 1.0, "Si12": 0.63}, "gap_eV": {"r²SCAN+rVV10": 1.02, "HSE06-D3(BJ)": 1.42}, "band_edges_from_the_vacuum_eV": {"r²SCAN+rVV10": {"highest_filled": -4.81, "lowest_empty": -3.79}, "HSE06-D3(BJ)": {"highest_filled": -5.05, "lowest_empty": -3.64}}, "dipole_e_Å": 0.35, "positions_Å": "N11 7.56 7.46 24.39; Si23 7.54 5.86 23.63; Si27 7.54 9.05 23.63; H271 7.55 7.46 25.41"}, {"state": "N in the second atomic layer", "formula": "Si₂₂₃NH₄₈", "forms_relaxed_by_dft": 2, "bonded_neighbours_Å": {"N23": "Si11 1.80, Si7 1.80, Si39 1.80"}, "hirshfeld_charges_e": {"N23": -0.32}, "moments_muB": {"cell": 1.0, "Si38": 0.51}, "gap_eV": {"r²SCAN+rVV10": 0.74, "HSE06-D3(BJ)": 1.07}, "band_edges_from_the_vacuum_eV": {"r²SCAN+rVV10": {"highest_filled": -4.48, "lowest_empty": -3.75}, "HSE06-D3(BJ)": {"highest_filled": -4.64, "lowest_empty": -3.57}}, "dipole_e_Å": 0.3, "positions_Å": "Si7 8.22 4.09 24.62; Si11 8.22 7.09 24.62; N23 8.10 5.59 23.64; Si39 9.30 5.59 22.30"}, {"state": "N in the third atomic layer (between the dimer rows)", "formula": "Si₂₂₃NH₄₈", "forms_relaxed_by_dft": 2, "bonded_neighbours_Å": {"N38": "Si58 1.82, Si54 1.82, Si22 1.83"}, "hirshfeld_charges_e": {"N38": -0.32}, "moments_muB": {"cell": 1.0, "Si23": 0.59}, "gap_eV": {"r²SCAN+rVV10": 0.86, "HSE06-D3(BJ)": 1.26}, "band_edges_from_the_vacuum_eV": {"r²SCAN+rVV10": {"highest_filled": -4.89, "lowest_empty": -4.03}, "HSE06-D3(BJ)": {"highest_filled": -5.12, "lowest_empty": -3.86}}, "dipole_e_Å": 0.26, "positions_Å": "Si22 3.86 5.59 23.10; N38 5.21 5.59 21.87; Si54 5.50 4.02 21.00; Si58 5.50 7.16 21.00"}, {"state": "N in the third atomic layer (under a dimer row)", "formula": "Si₂₂₃NH₄₈", "forms_relaxed_by_dft": 2, "bonded_neighbours_Å": {"N39": "Si24 1.79, Si55 1.80, Si59 1.80"}, "hirshfeld_charges_e": {"N39": -0.32}, "moments_muB": {"cell": 1.0, "Si23": 0.67}, "gap_eV": {"r²SCAN+rVV10": 1.06, "HSE06-D3(BJ)": 1.43}, "band_edges_from_the_vacuum_eV": {"r²SCAN+rVV10": {"highest_filled": -4.86, "lowest_empty": -3.8}, "HSE06-D3(BJ)": {"highest_filled": -5.04, "lowest_empty": -3.61}}, "dipole_e_Å": 0.24, "positions_Å": "Si24 10.71 5.59 23.10; N39 9.59 5.59 21.71; Si55 9.38 4.03 20.85; Si59 9.37 7.15 20.85"}, {"state": "N in the fourth atomic layer (between the dimer rows)", "formula": "Si₂₂₃NH₄₈", "forms_relaxed_by_dft": 2, "bonded_neighbours_Å": {"N58": "Si74 1.82, Si75 1.82, Si42 1.84"}, "hirshfeld_charges_e": {"N58": -0.31}, "moments_muB": {"cell": 1.0, "Si38": 0.56}, "gap_eV": {"r²SCAN+rVV10": 0.91, "HSE06-D3(BJ)": 1.27}, "band_edges_from_the_vacuum_eV": {"r²SCAN+rVV10": {"highest_filled": -4.86, "lowest_empty": -3.96}, "HSE06-D3(BJ)": {"highest_filled": -5.06, "lowest_empty": -3.79}}, "dipole_e_Å": 0.25, "positions_Å": "Si42 5.59 9.00 21.91; N58 5.59 7.83 20.50; Si74 4.06 7.55 19.55; Si75 7.12 7.55 19.55"}, {"state": "N in the fourth atomic layer (under a dimer row)", "formula": "Si₂₂₃NH₄₈", "forms_relaxed_by_dft": 3, "bonded_neighbours_Å": {"N59": "Si43 1.95, Si39 1.95, Si76 1.98, Si75 1.98"}, "hirshfeld_charges_e": {"N59": -0.24}, "moments_muB": {"cell": 1.0, "Si75": 0.11}, "gap_eV": {"r²SCAN+rVV10": 0.19, "HSE06-D3(BJ)": 0.36}, "band_edges_from_the_vacuum_eV": {"r²SCAN+rVV10": {"highest_filled": -3.99, "lowest_empty": -3.8}, "HSE06-D3(BJ)": {"highest_filled": -3.97, "lowest_empty": -3.6}}, "dipole_e_Å": 0.32, "positions_Å": "Si39 9.33 5.87 21.87; Si43 9.32 9.05 21.87; N59 9.32 7.46 20.74; Si75 7.69 7.46 19.63; Si76 10.96 7.46 19.63"}, {"state": "N in the sixth atomic layer", "formula": "Si₂₂₃NH₄₈", "forms_relaxed_by_dft": 2, "bonded_neighbours_Å": {"N87": "Si102 1.82, Si103 1.83, Si71 1.84"}, "hirshfeld_charges_e": {"N87": -0.31}, "moments_muB": {"cell": 1.0, "Si75": 0.51}, "gap_eV": {"r²SCAN+rVV10": 0.77, "HSE06-D3(BJ)": 1.1}, "band_edges_from_the_vacuum_eV": {"r²SCAN+rVV10": {"highest_filled": -4.71, "lowest_empty": -3.94}, "HSE06-D3(BJ)": {"highest_filled": -4.85, "lowest_empty": -3.75}}, "dipole_e_Å": 0.25, "positions_Å": "Si71 7.43 4.02 19.10; N87 7.45 5.24 17.73; Si102 5.91 5.51 16.80; Si103 9.02 5.50 16.83"}, {"state": "N in the ninth atomic layer", "formula": "Si₂₂₃NH₄₈", "forms_relaxed_by_dft": 2, "bonded_neighbours_Å": {"N139": "Si155 1.82, Si151 1.82, Si122 1.84"}, "hirshfeld_charges_e": {"N139": -0.31}, "moments_muB": {"cell": 1.0, "Si123": 0.51}, "gap_eV": {"r²SCAN+rVV10": 0.76, "HSE06-D3(BJ)": 1.09}, "band_edges_from_the_vacuum_eV": {"r²SCAN+rVV10": {"highest_filled": -4.73, "lowest_empty": -3.97}, "HSE06-D3(BJ)": {"highest_filled": -4.88, "lowest_empty": -3.79}}, "dipole_e_Å": 0.26, "positions_Å": "Si122 5.90 7.46 14.92; N139 7.11 7.46 13.54; Si151 7.37 5.89 12.64; Si155 7.37 9.02 12.64"}, {"state": "N in the top atomic layer, without that site's H", "formula": "Si₂₂₃NH₄₇", "forms_relaxed_by_dft": 1, "bonded_neighbours_Å": {"N11": "Si27 1.79, Si23 1.79, Si12 1.81"}, "hirshfeld_charges_e": {"N11": -0.33}, "gap_eV": {"r²SCAN+rVV10": 1.14, "HSE06-D3(BJ)": 1.55}, "band_edges_from_the_vacuum_eV": {"r²SCAN+rVV10": {"highest_filled": -4.89, "lowest_empty": -3.76}, "HSE06-D3(BJ)": {"highest_filled": -5.13, "lowest_empty": -3.58}}, "dipole_e_Å": 0.26, "positions_Å": "N11 8.21 7.46 24.22; Si12 9.97 7.46 24.64; Si23 7.66 5.87 23.59; Si27 7.66 9.04 23.59"}, {"state": "H₂ in the gas", "formula": "H₂", "bonded_neighbours_Å": {"H1": "H2 0.74"}, "hirshfeld_charges_e": {"H1": 0.0}, "homo_lumo_gap_eV": {"r²SCAN+rVV10": 10.86, "HSE06-D3(BJ)": 11.46}}]}, "notes_on_the_results": {"doubts": ["The slab is bonded otherwise in the state “N in the top atomic layer” than in “N in the ninth atomic layer” (Si123–Si139 formed, and N11–Si12 parted), so the energy between them includes that rebuilding.", "The slab is bonded otherwise in the state “N in the second atomic layer” than in “N in the ninth atomic layer” (Si123–Si139 formed, and N23–Si38 parted), so the energy between them includes that rebuilding.", "The slab is bonded otherwise in the state “N in the third atomic layer (between the dimer rows)” than in “N in the ninth atomic layer” (Si123–Si139 formed, and Si23–N38 parted), so the energy between them includes that rebuilding.", "The slab is bonded otherwise in the state “N in the third atomic layer (under a dimer row)” than in “N in the ninth atomic layer” (Si123–Si139 formed, and Si23–N39 parted), so the energy between them includes that rebuilding.", "The slab is bonded otherwise in the state “N in the fourth atomic layer (between the dimer rows)” than in “N in the ninth atomic layer” (Si123–Si139 formed, and Si38–N58 parted), so the energy between them includes that rebuilding.", "The slab is bonded otherwise in the state “N in the fourth atomic layer (under a dimer row)” than in “N in the ninth atomic layer” (Si123–Si139 formed), so the energy between them includes that rebuilding.", "The slab is bonded otherwise in the state “N in the sixth atomic layer” than in “N in the ninth atomic layer” (Si123–Si139 formed, and Si75–N87 parted), so the energy between them includes that rebuilding.", "In the state “N in the second atomic layer”, N23–Si38 has opened to 2.87 Å, so the dopant doesn't have all of that site's bonds."]}, "run_times": ["r²SCAN+rVV10 relaxation in VASP, with the learned potential PET-MAD choosing the steps, 17 runs (271 to 272 atoms): 3,157 to 24,334 s each on 32 vCPUs (AMD EPYC, Intel Xeon).", "r²SCAN+rVV10 single point in VASP, after a rough start in RPBE, 19 runs (271 to 272 atoms): 843 to 4,903 s each on 32 vCPUs (AMD EPYC, Intel Xeon).", "r²SCAN+rVV10 relaxation in VASP, by a preconditioned L-BFGS, 2 runs (272 atoms): 5,271 to 8,541 s each on 32 vCPUs (AMD EPYC, Intel Xeon).", "r²SCAN+rVV10 relaxation of a molecule in VASP, with the learned potential PET-MAD choosing the steps (2 atoms): 67 s on 8 vCPUs (AMD EPYC).", "r²SCAN+rVV10 single point of a molecule in VASP, after a rough start in RPBE (2 atoms): 107 s on 8 vCPUs (Intel Xeon).", "rev-vdW-DF2 single point in VASP, after a rough start in RPBE, 9 runs (271 to 272 atoms): 900 to 2,091 s each on 32 vCPUs (AMD EPYC, Intel Xeon).", "RPBE single point in VASP, after a rough start in RPBE, 9 runs (271 to 272 atoms): 659 to 1,374 s each on 32 vCPUs (AMD EPYC, Intel Xeon).", "HSE06-D3(BJ) single point in VASP, after a rough start in RPBE, 9 runs (271 to 272 atoms): 5,670 to 25,452 s each on 32 vCPUs (AMD EPYC, Intel Xeon).", "rev-vdW-DF2 single point of a molecule in VASP, after a rough start in RPBE (2 atoms): 34 s on 8 vCPUs (AMD EPYC).", "RPBE single point of a molecule in VASP, after a rough start in RPBE (2 atoms): 19 s on 8 vCPUs (AMD EPYC).", "HSE06-D3(BJ) single point of a molecule in VASP, after a rough start in RPBE (2 atoms): 26 s on 8 vCPUs (AMD EPYC)."]}